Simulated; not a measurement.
{"formula": "RhIr3Si2", "space_group": "Pmc2_1", "property": "band gap", "method": {"name": "HSE06, without phonons or spin–orbit coupling", "program": "dft", "known_error": "In our tests HSE06 closed several narrow gaps, of up to 0.3 eV, and an optical one of 0.75 eV. A zero can also be false where the real crystal has a lower symmetry."}, "values": {"band_gap_eV": 0.0, "band_gap_with_spin_orbit_eV": null}, "structure": {"cell": {"a": 3.971, "b": 7.54, "c": 5.358}, "sites": [["Rh", "2a", 0, 0.0503, 0], ["Ir", "2a", 0, 0.3232, 0.365], ["Ir", "2b", 0.5, 0.178, 0.6878], ["Ir", "2b", 0.5, 0.4496, 0.0517], ["Si", "2a", 0, 0.3507, 0.8145], ["Si", "2b", 0.5, 0.1441, 0.2424]], "relaxed_in": "r²SCAN", "starting_structure": "a calculated one from the Alexandria database"}, "ground_state": {"method": "r²SCAN", "program": "dft", "energy_above_hull_meV_per_atom": 63, "band_gap_eV": 0.0, "band_gap_with_spin_orbit_eV": 0.0, "magnetic_order": "none"}, "notes_on_the_results": {"notes": ["HSE06 with spin–orbit coupling wasn't run, since so plain a metal would have no gap with it either."]}, "run_times": {"this_property": ["HSE06 single point with band energies (12 atoms, 108 k-points, bands at 11 k-points): 61 s on 16 vCPUs (Intel Xeon)."]}}